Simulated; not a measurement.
{"formula": "Y2CBr2", "space_group": "R-3m", "property": "phonon spectrum", "method": {"name": "harmonic phonons by finite displacements in r²SCAN+rVV10", "program": "The DFT code for the forces and phonopy 4.13 for the interpolation, with our own scripts for the force constants and sums", "known_error": "In our tests of r²SCAN on insulators without moments, the highest optical frequency at Γ, without any longitudinal shift, was typically 1.3% from the measured one (91 crystals) and the entropy at 298 K 1.2% (62), with nine in ten within about 6 and 4%, but one soft polar mode was 30% too low."}, "notes": ["The force constants are from frozen waves at 8 distinct wavevectors, on a superlattice that is at least 14 Å across.", "The LO–TO splitting is from Born charges and ε∞ found by perturbation theory with r²SCAN.", "The optical frequencies at Γ are without the shift of the longitudinal modes.", "The sums over the modes are given whether or not the crystal survives to each temperature, and leave out anharmonicity and thermal expansion.", "An instability between the calculated wavevectors could be missed, as could a weak one to a uniform strain.", "The Debye temperature is that of a Debye spectrum with the same mean frequency, and can lie far from the usual one, which rests on the sound waves.", "The dispersion's lines are in the reciprocal axes of the conventional cell, and run from Γ up to the wave that doubles the primitive cell. A point with * is interpolated, which is least sure for the lowest branches, and can make a real mode imaginary. At ζ = 0 the longitudinal modes have their shift for that direction.", "Wavevectors q are in the reciprocal axes of the conventional cell.", "The remaining notes are on the crystal's structure and ground state.", "The gap in r²SCAN+rVV10 is typically 20 to 30% too narrow, by our tests."], "structure": {"cell": {"a": 3.75, "c": 29.093}, "sites": [["Y", "6c", 0, 0, 0.3791], ["C", "3a", 0, 0, 0], ["Br", "6c", 0, 0, 0.2216]], "relaxed_in": "r²SCAN+rVV10", "starting_structure": "a calculated one from the Materials Cloud three-dimensional crystals database, as copied in the data set Massive Atomic Diversity"}, "values": {"has_imaginary_modes": false, "highest_frequency_cm-1": 547, "optical_frequencies_at_gamma_cm-1": [80, 80, 109, 109, 130, 143, 143, 192, 277, 288, 288, 514], "highest_longitudinal_frequency_at_gamma_cm-1": 547, "frequencies_at_zone_boundary_cm-1": {"q = (0, 0, 3/2)": [16, 16, 34, 77, 77, 111, 111, 121, 142, 142, 207, 276, 288, 288, 547], "q = (0, 1/2, 1)": [94, 101, 114, 115, 127, 133, 137, 148, 167, 188, 195, 251, 318, 385, 509], "q = (1/2, 0, 1/2)": [96, 98, 109, 117, 131, 134, 138, 147, 167, 185, 195, 252, 318, 386, 508]}, "dispersion_cm-1": {"(ζ, 0, 0)": {"ζ = 0": [0, 0, 0, 80, 80, 109, 130, 135, 143, 143, 192, 277, 288, 486, 514], "ζ = 3/8*": [88, 96, 97, 112, 125, 132, 133, 147, 160, 190, 202, 238, 317, 405, 504], "ζ = 3/4": [64, 72, 88, 104, 112, 123, 125, 146, 149, 176, 211, 229, 309, 450, 501], "ζ = 9/8*": [32, 42, 66, 82, 96, 114, 115, 144, 144, 149, 202, 256, 295, 463, 504], "ζ = 3/2": [94, 101, 114, 115, 127, 133, 137, 148, 167, 188, 195, 251, 318, 385, 509]}, "(ζ, ζ, 0)": {"ζ = 0": [0, 0, 0, 80, 80, 109, 130, 135, 143, 143, 192, 277, 288, 486, 514], "ζ = 1/6*": [69, 83, 98, 113, 114, 116, 133, 147, 159, 193, 199, 224, 330, 438, 494], "ζ = 1/4": [97, 106, 110, 119, 123, 128, 150, 158, 180, 190, 204, 220, 379, 402, 486], "ζ = 1/3*": [110, 112, 112, 124, 126, 129, 159, 170, 171, 201, 202, 220, 371, 458, 458], "ζ = 1/2": [94, 101, 114, 115, 127, 133, 137, 148, 167, 188, 195, 251, 318, 385, 509]}, "(0, 0, ζ)": {"ζ = 0": [0, 0, 0, 80, 80, 109, 109, 130, 143, 143, 204, 277, 288, 288, 547], "ζ = 3/8*": [6, 6, 13, 79, 79, 110, 110, 129, 143, 143, 204, 277, 288, 288, 547], "ζ = 3/4*": [11, 11, 24, 78, 78, 110, 110, 126, 143, 143, 205, 277, 288, 288, 547], "ζ = 9/8*": [15, 15, 32, 77, 77, 110, 110, 122, 143, 143, 206, 276, 288, 288, 547], "ζ = 3/2": [16, 16, 34, 77, 77, 111, 111, 121, 142, 142, 207, 276, 288, 288, 547]}}, "density_of_states": {"bin_width_cm-1": 40, "percent_of_modes": [1, 4, 25, 25, 14, 8, 2, 2, 3, 4, 3, 2, 6, 0]}, "mean_frequency_cm-1": 196, "mean_frequency_by_element_cm-1": {"Y": 164, "C": 409, "Br": 122}, "debye_temperature_of_the_mean_frequency_K": 376, "widest_gap_cm-1": 11, "branch_groups": [{"branches": 12, "range_cm-1": [0, 277], "kinetic_energy_percent": {"Br": 50, "Y": 49}}, {"branches": 3, "range_cm-1": [288, 547], "kinetic_energy_percent": {"C": 97}}], "zero_point_energy_meV_per_atom": 36.4, "vibrational_free_energy_meV_per_atom": {"50 K": 36, "100 K": 32, "200 K": 15, "298 K": -14, "600 K": -142, "1000 K": -370}, "vibrational_entropy_J_per_K_mol_atoms": {"50 K": 3.1, "100 K": 10.6, "200 K": 23.1, "298 K": 31.8, "600 K": 48.4, "1000 K": 60.9}, "isochoric_heat_capacity_J_per_K_mol_atoms": {"50 K": 6.9, "100 K": 14.8, "200 K": 20.7, "298 K": 22.7, "600 K": 24.3, "1000 K": 24.7}, "isochoric_specific_heat_at_298_K_J_per_g_K": 0.325, "mean_on_site_force_constant_N_per_m": {"Y": 160, "C": 123, "Br": 76}, "rms_displacement_along_one_axis_at_298_K_Å": {"Y": 0.081, "C": 0.089, "Br": 0.098}, "rms_displacement_along_one_axis_at_0_K_Å": {"Y": 0.037, "C": 0.061, "Br": 0.044}, "rms_displacement_by_axis_at_298_K_Å": {"Y": {"c": 0.09, "perpendicular to c": 0.077}, "C": {"c": 0.098, "perpendicular to c": 0.084}, "Br": {"c": 0.096, "perpendicular to c": 0.099}}}, "ground_state": {"method": "r²SCAN+rVV10", "program": "dft", "energy_above_hull_meV_per_atom": 0, "magnetic_order": "none"}, "notes_on_the_results": {"notes": ["The zone's boundary is listed only where a wave doubles the cell. The softest mode there has 53% of its kinetic energy on Y and 43% on Br, and moves the atoms mostly perpendicular to c."]}, "run_times": {"this_property": ["r²SCAN+rVV10 single point (5 atoms, 512 k-points): 9 s on 4 vCPUs (AMD EPYC).", "r²SCAN+rVV10 single point, 39 runs: from 10 s (5 atoms, 512 k-points) to 40 s (20 atoms, 128 k-points) on 16 vCPUs, summing to 15 min.", "r²SCAN DFPT permittivity and Born charges with their ground state (5 atoms, 242 k-points, further k-points of its own for the field's response): 29 s on 16 vCPUs (AMD EPYC).", "phonopy, phonon spectrum and thermal properties from given force constants (5 atoms): 2 s on 4 vCPUs (AMD EPYC).", "phonopy, phonon density of states from given force constants (5 atoms): 2 s on 4 vCPUs (AMD EPYC).", "phonopy, phonon dispersion from given force constants (5 atoms): 2 s on 4 vCPUs (AMD EPYC).", "Together these used 4.1 vCPU-hours."]}}